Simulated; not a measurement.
{"formula": "Hf2N2S", "space_group": "P-3m1", "property": "band gap under pressure", "method": {"name": "r²SCAN, from cells of slightly less and more volume with the shape and atoms relaxed, at 0 K", "program": "dft", "known_error": "In our tests of r²SCAN on nine mostly stiff crystals without moments, the gap's dE/d ln V was on average 1.0 eV from the measured one and its dE/dP 7 meV per GPa, though a soft crystal's error per GPa can be many times that."}, "notes": ["The slopes leave out spin–orbit coupling, which can change them.", "The remaining notes are on the crystal's structure and ground state.", "A real form can lie above another if it is made at high pressure or temperature. DFT can also misrank two forms, as r²SCAN puts rutile above anatase, and hcp Co above bcc.", "The gap in r²SCAN is typically 20 to 30% too narrow, by our tests."], "caution": "Some of these results are doubtful; see the notes after them.", "values": {"gap_slope_with_pressure_meV_per_GPa": 0.7, "gap_slope_with_log_volume_eV": -0.13, "least_direct_gap_slope_with_log_volume_eV": -0.9, "hydrostatic_bulk_modulus_GPa": 177}, "structure": {"cell": {"a": 3.579, "c": 6.418}, "sites": [["Hf", "2d", "1/3", "2/3", 0.2966], ["N", "2d", "1/3", "2/3", 0.6342], ["S", "1a", 0, 0, 0]], "relaxed_in": "r²SCAN", "starting_structure": "a calculated one from the Materials Project"}, "ground_state": {"method": "r²SCAN", "program": "dft", "energy_above_hull_meV_per_atom": 15, "band_gap_eV": 1.2, "band_gap_with_spin_orbit_eV": 1.2, "magnetic_order": "none"}, "notes_on_the_results": {"notes": ["With 2% less and more volume (steps of 0.02 in ln V), and the shape and atoms relaxed, the pressure changes by +3.69 and −3.39 GPa, which is a bulk modulus of 177 GPa. Each 1% of volume changes a by 0.30% and c by 0.41%.", "The r²SCAN gap changes by +2 meV when squeezed and by −3 meV when stretched, so dE/d ln V is −0.13 eV and dE/dP is 0.7 meV per GPa.", "The least direct gap changes by +17 meV when squeezed and by −19 meV when stretched, so its dE/d ln V is −0.90 eV and its dE/dP is 5.1 meV per GPa.", "A slope of under 1 eV in the volume is within the method's error, so even its sign is unsure.", "The remaining notes are on the crystal's structure and ground state.", "The crystal lies 15 meV per atom above another structure of this formula, one built by analogy with a form of Zr₂N₂S, in space group P6_3/mmc."]}, "run_times": {"this_property": ["r²SCAN relaxation in a fixed cell, 5 runs (5 atoms, 648 k-points): from 8 s (1 step) to 15 s (4 steps) on 4 vCPUs (AMD EPYC), summing to 59 s.", "r²SCAN single point with band energies, 3 runs (5 atoms, 196 k-points): from 7 s (bands at 64 k-points) to 8 s (bands at 39 k-points) on 4 vCPUs (AMD EPYC), summing to 23 s.", "Together these used 5.5 vCPU-minutes."]}}